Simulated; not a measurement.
{"formula": "Sc5Rh2Pt", "space_group": "I4/mcm", "property": "orbital make-up of the electronic states", "method": {"name": "r²SCAN, with Löwdin's projections of the states", "program": "our DFT code", "known_error": "In our tests on 61 crystals, our DFT code and VASP agreed within 0.05 eV on a centre and 1 point on a share nine times in ten, but another choice of orbitals often changes a share by 10 to 60% of itself, and typically moves a centre by 0.1 eV, or by 0.3 for an early metal's d and 0.7 for a metal's p."}, "notes": ["Our DFT code projects the states on free atoms' orbitals, made orthogonal by Löwdin's method, and our own script averages over energy, so counts and shares are approximate.", "A shell's centre is the mean energy of the middle 80% of its filled states, over all its element's atoms, and its marks are the means around their 10% and 90% points. Its count includes its share of the bonds, so a formally empty shell has one too.", "Energies are from the Fermi level, and states are counted down to −12 eV, or −17 for Sc 3d. A shell may have gaps between its marks, so its centre is a mean and needn't be a level. Weight in a distant band can pull a mark far out, and the centre too.", "Densities of states are of both spins, and are converged to about 5%, except beside narrow peaks and in dips. Those at the Fermi level are averaged over about 0.1 eV, so beside a steep edge they take in its tail.", "The rest of the states lies in shells that aren't named, such as most elements' outer s, or in no orbital, as between the atoms. Most metals' empty p shells aren't projected on, so their neighbours' counts and shares take in part of that weight.", "The d shell of Sc is wide enough to take in part of the neighbours' states, so its weight in the filled states and at the Fermi level can be too high.", "These states are calculated without spin–orbit coupling, which would split Pt 5d."], "values": {"filled_shells": {"Sc 3d": {"electrons_per_atom": 1.7, "centre_eV": -2.09, "lower_mark_eV": -4.0, "upper_mark_eV": -0.2}, "Rh 4d": {"electrons_per_atom": 8.5, "centre_eV": -2.96, "lower_mark_eV": -4.0, "upper_mark_eV": -1.7}, "Pt 5d": {"electrons_per_atom": 9.0, "centre_eV": -3.63, "lower_mark_eV": -4.1, "upper_mark_eV": -2.7}}, "states_at_the_fermi_level_per_eV_per_atom": 0.89, "mean_states_per_eV_per_atom_in_ranges_from_the_fermi_level": {"−1.5 to 0 eV": 0.55, "−0.3 to 0 eV": 0.81, "0 to 0.3 eV": 0.65, "0 to 1.5 eV": 1.17}, "shares_at_the_fermi_level_percent": {"Sc 3d": 70, "Rh 4d": 5, "Pt 5d": 3, "the rest": 22}, "states_at_the_fermi_level_per_eV_per_atom_of_its_element": {"Sc 3d": 1.0, "Rh 4d": 0.19, "Pt 5d": 0.18}}, "structure": {"cell": {"a": 6.92, "c": 12.98}, "sites": [["Sc", "4c", 0, 0, 0], ["Sc", "16l", 0.171, 0.671, 0.1447], ["Rh", "8h", 0.3644, 0.8644, 0], ["Pt", "4a", 0, 0, 0.25]], "relaxed_in": "r²SCAN", "starting_structure": "a calculated one from the Alexandria database"}, "ground_state": {"method": "r²SCAN", "program": "our DFT code", "energy_above_hull_meV_per_atom": 59, "magnetic_order": "none"}, "notes_on_the_results": {"notes": ["Within 1.5 eV of the Fermi level the density of states, per eV and atom and averaged over about 0.1 eV, is highest (1.59) at +0.60 eV. Within 1.5 eV of the Fermi level it is lowest (0.33) at −1.30 eV."]}, "run_times": {"this_property": ["Our DFT code, r²SCAN single point with density of states (16 atoms, 6×6×6 k-mesh, 11×11×11 k-mesh for the density of states): 47 s on 16 vCPUs (Intel Xeon)."]}}